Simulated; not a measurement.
{"series": "Ge adatoms on faces of Ta", "what_changes": "the face", "about": "These values are gathered from the members' own records, and the series may have further members that aren't given here. A pair of members is compared in the methods that have both. The methods disagree on it if two put it in opposite orders, each by more than any stated margin, and it's otherwise too close to tell if one is within that margin. Signs are counted likewise. A percentage is null where the mean size is within the margin. Agreement between methods doesn't show that they're right.", "quantities": [{"quantity": "barrier for hopping, in the easiest direction, in eV", "methods_and_checks": ["Plane-wave PAW in the DFT code. Sites and paths were searched on a learned potential that was corrected to each member's first method, and were converged in every semilocal one, while any hybrid's values are single points. A barrier for hopping is the highest saddle on the lowest route that was found from the adatom's lowest site to a copy of it, less that site's energy. On flat faces, mostly of metals, r²SCAN+rVV10's barriers have a median error of 26% against 87 measurements, which misses our mark of 20%."], "members": [{"member": "Ta(100)", "r²SCAN+rVV10": 2.188, "PBEsol": 2.074, "RPBE": 1.885}, {"member": "Ta(110)", "r²SCAN+rVV10": 0.664, "PBEsol": 0.606, "RPBE": 0.566}], "agreement": {"margin": 0.02, "all methods": {"on_each_member's_sign": {"agree": 2, "disagree": 0}, "on_each_pair's_order": {"agree": 1, "disagree": 0}}, "PBEsol against r²SCAN+rVV10": {"on_each_member's_sign": {"agree": 2, "disagree": 0}, "on_each_pair's_order": {"agree": 1, "disagree": 0}, "mean_difference": -0.086, "mean_absolute_difference_as_percent_of_the_mean_size": 6.0, "mean_absolute_difference_in_changes_between_members_as_percent_of_their_mean_size": 3.7}, "RPBE against r²SCAN+rVV10": {"on_each_member's_sign": {"agree": 2, "disagree": 0}, "on_each_pair's_order": {"agree": 1, "disagree": 0}, "mean_difference": -0.201, "mean_absolute_difference_as_percent_of_the_mean_size": 14.1, "mean_absolute_difference_in_changes_between_members_as_percent_of_their_mean_size": 13.5}}}, {"quantity": "adsorption energy, in eV", "methods_and_checks": ["Plane-wave PAW in the DFT code. Sites and paths were searched on a learned potential that was corrected to each member's first method, and were converged in every semilocal one, while any hybrid's values are single points. An adsorption energy is from the clean slab and the free atom, and is negative where the atom binds. Against 26 measured adsorption energies of metal atoms, nearly all on metals, r²SCAN+rVV10's median error is 26% (0.53 eV; always guessing the measured median gives 15%), and it binds too strongly in 21. That misses our mark of 10%."], "members": [{"member": "Ta(100)", "r²SCAN+rVV10": -6.411, "PBEsol": -6.361, "RPBE": -5.415}, {"member": "Ta(110)", "r²SCAN+rVV10": -5.197, "PBEsol": -5.152, "RPBE": -4.344}], "agreement": {"margin": 0.02, "all methods": {"on_each_member's_sign": {"agree": 2, "disagree": 0}, "on_each_pair's_order": {"agree": 1, "disagree": 0}}, "PBEsol against r²SCAN+rVV10": {"on_each_member's_sign": {"agree": 2, "disagree": 0}, "on_each_pair's_order": {"agree": 1, "disagree": 0}, "mean_difference": 0.0475, "mean_absolute_difference_as_percent_of_the_mean_size": 0.8, "mean_absolute_difference_in_changes_between_members_as_percent_of_their_mean_size": 0.4}, "RPBE against r²SCAN+rVV10": {"on_each_member's_sign": {"agree": 2, "disagree": 0}, "on_each_pair's_order": {"agree": 1, "disagree": 0}, "mean_difference": 0.924, "mean_absolute_difference_as_percent_of_the_mean_size": 15.9, "mean_absolute_difference_in_changes_between_members_as_percent_of_their_mean_size": 11.8}}}]}